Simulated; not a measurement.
{"formula": "BaMg30MnO32", "space_group": "P4/mmm", "property": "refractive index and optical absorption", "method": {"name": "r²SCAN+U by independent particles, moved to HSE06's gap, without excitons, local fields, phonons or spin–orbit coupling", "program": "dft", "known_error": "We have no test on magnets, and in our tests on 54 other crystals with direct gaps over 1.2 eV, it missed the refractive index measured below the gap by 3% on average."}, "notes": ["In a magnet one shift for all transitions is crude, and those within an ion's own shell, which colour many such crystals, are missing.", "The onsets share the error of HSE06's gap. In our tests on eight chalcogenides of divalent manganese, HSE06 missed the measured gap by 0.3 eV on average, and was about 1 eV too narrow in the one oxide.", "The remaining notes are on the crystal's structure and ground state.", "In our tests on oxides of divalent Mn or Ni, the gap in r²SCAN with a U was mostly too narrow, by up to 1.8 eV.", "r²SCAN+U can choose the wrong magnetic order, or give one to a crystal that really has none."], "caution": "The crystal's structure or ground state is in some doubt; see the notes after the results.", "structure": {"cell": {"a": 8.559, "c": 8.562}, "sites": [["Ba", "1a", 0, 0, 0], ["Mg", "1b", 0, 0, 0.5], ["Mg", "1d", 0.5, 0.5, 0.5], ["Mg", "2e", 0, 0.5, 0.5], ["Mg", "2f", 0, 0.5, 0], ["Mg", "4j", 0.2562, 0.2562, 0], ["Mg", "4k", 0.2507, 0.2507, 0.5], ["Mg", "8s", 0.2572, 0, 0.2573], ["Mg", "8t", 0.2498, 0.5, 0.2519], ["Mn", "1c", 0.5, 0.5, 0], ["O", "2g", 0, 0, 0.2786], ["O", "2h", 0.5, 0.5, 0.2579], ["O", "4i", 0, 0.5, 0.2565], ["O", "4l", 0.2781, 0, 0], ["O", "4m", 0.2553, 0, 0.5], ["O", "4n", 0.2486, 0.5, 0], ["O", "4o", 0.2507, 0.5, 0.5], ["O", "8r", 0.2498, 0.2498, 0.2496]], "relaxed_in": "r²SCAN+U (U = 1.7 eV on Mn)", "starting_structure": "a calculated one from the Materials Project"}, "values": {"refractive_index_at_long_wavelengths": 1.73, "electronic_permittivity": 2.99, "refractive_index_at_589_nm": 1.75, "birefringence_at_long_wavelengths": 0.001, "birefringence_at_589_nm": 0.001, "abbe_number": 58, "onset_of_direct_absorption_at_1_per_μm_eV": 5.9, "onset_above_band_gap_eV": 1.91, "onset_of_direct_absorption_at_10_per_μm_eV": 6.54, "direct_absorption_at_589_nm_per_μm": 0, "efficiency_of_an_ideal_solar_cell_0.5_μm_thick_by_direct_absorption_percent": 0.0}, "ground_state": {"method": "r²SCAN+U", "program": "dft", "energy_above_hull_meV_per_atom": 90, "magnetic_order": "ferromagnetic", "kind_of_order_is_decided_in_this_method": false}, "notes_on_the_results": {"notes": ["Every transition is moved up by 0.79 eV, which makes the least direct gap 4.07 eV, as in HSE06. The band gap in HSE06 is 3.99 eV, and without phonons nothing is absorbed between the two. The calculated cell is nearly 32 copies of a smaller one, whose bands it folds together, so the least direct gap here may be an indirect gap of that smaller cell.", "The transition across r²SCAN+U's least direct gap, at Γ in this cell's folded zone, is forbidden or nearly so: its Kane energy 2|p|²/m is under 0.01 eV. The first transition at that point whose mean Kane energy is 1 eV or more lies 1.69 eV higher.", "Direct absorption that is under 1 per μm, but can still matter in a thick piece, begins at the least direct gap of 4.07 eV.", "The polarisations' onsets lie close together: their spread, from where one reaches 1 per μm to where all do, is 0.04 eV.", "The remaining notes are on the crystal's structure and ground state.", "The magnetic order is undecided, since the lowest states are too close to rank with confidence. The spins lie 8.6 Å or more apart and hardly couple, so they would be paramagnetic at all but the lowest temperatures."]}, "run_times": {"this_property": ["HSE06 single point with band energies (64 atoms, 8 k-points, bands at 4 k-points, spin-polarised): 59 s on 32 vCPUs (Intel Xeon).", "r²SCAN+U single point with independent-particle optics (64 atoms, 72 k-points, 36-point k-mesh for the optics, 424 bands, k·p interpolation between the k-points, spin-polarised): 2.6 min on 16 vCPUs (Intel Xeon).", "r²SCAN+U single point with independent-particle optics (64 atoms, 72 k-points, 1 k-point for the optics, 99 empty bands, spin-polarised): 2.0 min on 16 vCPUs (Intel Xeon).", "Together these used 1.8 vCPU-hours."]}}